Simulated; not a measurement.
{"formula": "Sc2NiSi2", "space_group": "C2/m", "property": "plasma frequency and Fermi velocity", "method": {"name": "r²SCAN", "program": "The DFT code and BoltzTraP2 26.3.1", "known_error": "In our tests on 28 metals, its plasma frequencies missed the measured ones by 13% in the median and were mostly too high, most of all in the magnets Fe and FeSn, at 1.7 and 2.6 times the measured."}, "notes": ["BoltzTraP2 interpolated the bands from 946 irreducible k-points. The sums over the Fermi surface are at 300 K, without spin–orbit coupling. The plasma frequency is Drude's, unscreened. All electrons are taken to have one mean free path λ, which isn't calculated. Correlations that make electrons heavier are left out.", "These are the figures of the magnetic order that is given, and can change much with that order.", "The remaining notes are on the crystal's structure and ground state.", "r²SCAN can give a metal moments that are too large, or that the real one lacks, and can choose the wrong order."], "values": {"plasma_frequency_eV": 2.83, "rms_fermi_velocity_1e5_m_per_s": 3.43, "resistivity_times_mean_free_path_1e-16_ohm_m2": 22.5, "lowest_plasma_frequency_eV": 2.49, "highest_plasma_frequency_eV": 3.06, "resistivity_times_mean_free_path_along_best_axis_1e-16_ohm_m2": 19.5, "resistivity_times_mean_free_path_along_worst_axis_1e-16_ohm_m2": 27.2, "spin_polarisation_of_current_percent": 18}, "structure": {"cell": {"a": 9.726, "b": 3.98, "c": 9.439, "beta": 118.14}, "sites": [["Sc", "4i", 0.0023, 0, 0.3266], ["Sc", "4i", 0.1856, 0, 0.1025], ["Ni", "4i", 0.2749, 0, 0.64], ["Si", "4i", 0.3555, 0, 0.4351], ["Si", "4i", 0.4873, 0, 0.122]], "relaxed_in": "r²SCAN", "starting_structure": "a calculated one from the Alexandria database"}, "ground_state": {"method": "r²SCAN", "program": "dft", "energy_above_hull_meV_per_atom": 3, "magnetic_order": "ferromagnetic"}, "notes_on_the_results": {"notes": ["The plasma frequency is 3.06 eV at 2° from a, 2.89 along b and 2.49 at 2° from the normal to the ab plane, with a root mean square of 2.83.", "The resistivity times λ is 19.5 × 10⁻¹⁶ Ω m² at 7° from a, 22.1 along b and 27.2 at 7° from the normal to the ab plane, with a harmonic mean of 22.5.", "The mean plasma frequency is 2.17 eV for the majority spin and 1.81 eV for the minority spin, which add in squares. In these sums the two spins have 0.27 and 0.15 states per eV and atom, with root-mean-square velocities of 3.30 and 3.66 × 10⁵ m/s. With one relaxation time, the current's spin polarisation is 18%, in favour of the majority spin."]}, "run_times": {"this_property": ["r²SCAN single point with band energies, 6 runs (10 atoms, 784 k-points, spin-polarised): from 35 s (bands at 134 k-points) to 40 s (bands at 473 k-points) on 16 vCPUs (AMD EPYC), summing to 3.8 min.", "BoltzTraP2, band interpolation and Boltzmann transport, 3 runs (10 atoms): from 5 s (12 bands, 134 irreducible k-points) to 8 s (13 bands, 946 irreducible k-points) on 4 vCPUs (AMD EPYC), summing to 19 s.", "Together these used 62 vCPU-minutes."]}}